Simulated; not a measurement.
{"formula": "CrNi7", "space_group": "Fm-3m", "property": "magnetocrystalline anisotropy and orbital moments", "method": {"name": "r²SCAN with spin–orbit coupling, by second variation with a local stand-in for r²SCAN's exchange–correlation kernel in the spins' response", "program": "dft", "known_error": "We haven't tested its orbital moments against measurements."}, "notes": ["Orbital moments are means over a site's atoms, within atomic spheres, in second variation, and positive where parallel to the atom's spin.", "The finest k-mesh has 432 points, with 59 empty bands and a smearing of 0.1 eV.", "An element's sites are numbered as they come in the structure.", "The remaining notes are on the crystal's structure and ground state.", "r²SCAN puts the magnetic metals Cr, Fe and Co too low in energy beside many of their compounds, so one that has been made can seem unstable, most of all where that element is among its competing phases.", "r²SCAN can give a metal moments that are too large, or that the real one lacks, and can choose the wrong order."], "structure": {"cell": {"a": 7.018}, "sites": [["Cr", "4a", 0, 0, 0], ["Ni", "4b", 0.5, 0.5, 0.5], ["Ni", "24d", 0, 0.25, 0.25]], "relaxed_in": "r²SCAN", "starting_structure": "a calculated one from the Alexandria database"}, "values": {"anisotropy_constant_MJ_per_m3": null, "spin_magnetisation_T": 0.97, "orbital_moments_μB": {"spins along a": {"Cr": 0.002, "Ni1": 0.069, "Ni2": 0.029}}}, "ground_state": {"method": "r²SCAN", "program": "dft", "energy_above_hull_meV_per_atom": 37, "magnetic_order": "ferromagnetic"}, "notes_on_the_results": {"notes": ["Spin–orbit coupling is added to the collinear state by second variation. In r²SCAN the spin moments within atomic spheres are Cr 2.64, Ni1 0.97, Ni2 0.62 μB.", "The crystal and its order are cubic, so to second order in the coupling no direction is favoured. The fourth-order constant that is left isn't calculated. In a metal it is usually some hundredths of a MJ/m³, but can be much more where an atom has a large orbital moment."]}, "run_times": {"this_property": ["r²SCAN single point with force-theorem magnetic anisotropy (8 atoms, 432 k-points, spin-polarised): 51 s on 4 vCPUs (Intel Xeon)."]}}